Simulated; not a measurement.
{"subject": "Segregation of Mg in place of Ti to the coincidence interface of C54 TiSi2(001) with Si-terminated 3C-SiC(111)", "series": ["Guests in place of Ti at the coincidence interface of C54 TiSi2(001) with Si-terminated 3C-SiC(111), in which the guest changes", "Mg in place of Ti at the interfaces of TiSi2 (C54), in which the other material or the faces that meet changes"], "method": "Plane-wave PAW r²SCAN, at a cutoff of 390 eV, with no spin–orbit coupling, zero-point energy or entropy. The periodic cell has 119 sites and one guest for every 0.59 nm² of the interface, 8.2 Å from its images. Its size is fixed, and its second interface, whose atoms are held, is 14.9 Å away across the TiSi2. The learned potential PET-MAD proposed forms at the interface from 38 starts. r²SCAN relaxed 6 of those forms, mostly the likeliest to be lowest. The perfect crystal, in a cell of 96 sites, was searched likewise. Throughout, the perfect crystal included, the guest replaces one Ti atom. It may prefer another sort of site, which isn't compared here. A guest beside a vacancy wasn't tried, and a large one may lie lower there. Nor was it tried on the sites of the SiC or inside that, where it may lie lower. Relaxations ran to 0.015 eV/Å, looser than the program's default, on 6 k-points with a Gaussian smearing of 0.25 eV. Each energy is a single point on 39 k-points, at a smearing of 0.15 eV, with a search for lower electronic states, extrapolated to no smearing. In those the program solves a few k-points and interpolates to the rest, which isn't its default, and the search's trials take a coarser mesh. The other cells' meshes are about as dense. The other methods are such single points on r²SCAN's lowest structures, scaled to their own volume of TiSi2: PBEsol (390 eV, lengths × 0.996) and RPBE (390 eV, lengths × 1.0114). Neighbours are an element's atoms up to 1.25 times as far as its nearest. A segregation energy is a form's energy less that of the guest's lowest form in the perfect crystal, so a negative one means that the interface binds it. Whether the guest would dissolve or precipitate isn't tested.", "known_errors": "In our tests on 6 cases at interfaces, twice the area moved the lowest segregation energy by 0.04 eV on average (8% of the mean size, and at most 0.11 eV), and the change in the work of separation by 0.07 eV on average (8% of the mean size, and at most 0.18 eV). Harder searches on other potentials found a form over 0.05 eV lower, in the bulk or at the interface, in none of 20 random cases, and on the faces in 4 of 20. None of those tests had a compound wire or SiO2. ", "lab_check": "Too few measurements could be compared to pass or fail our segregation energies at interfaces. Against the only one, a loosely measured enthalpy at Al's interface with Al₂O₃, r²SCAN bound the guest too weakly, by 57% of the measured size.", "clean_interface": {"method": "r²SCAN", "surface_cells_of_wire_and_partner": [3, 7], "angle_between_their_shortest_lattice_vectors_deg": 10.7, "wire_strain_percent": 0, "partner_principal_strains_percent": [1.6, 1.0], "wire_thickness_A": 14.9, "partner_thickness_A": 10.3, "wire_atoms_in_a_full_layer": 9, "wire_atoms_added_at_the_interface": 0, "wires_outer_layers": [{"atoms": 9, "spacing_from_the_partners_first_layer_A": 2.26}], "pairs_across_the_interface": {"Si-C": {"shortest_A": 3.11}, "Si-Si": {"shortest_A": 2.36, "within_2.66_A": {"pairs_per_nm2": 10.2, "mean_A": 2.51}}, "Ti-C": {"shortest_A": 2.49, "within_2.83_A": {"pairs_per_nm2": 3.4, "mean_A": 2.57}}, "Ti-Si": {"shortest_A": 2.61, "within_3.25_A": {"pairs_per_nm2": 15.3, "mean_A": 2.81}}}, "work_of_separation_J_m2": 2.83, "parted_face": "The faces keep the interface's own arrangement or number of atoms, so they aren't both perfect.", "work_of_adhesion_against_a_perfect_face_J_m2": 2.8, "work_of_parting_one_layer_within_the_wire_J_m2": 2.85, "found_by": "learned potentials' searches over translations and the number of the wire's formula units, with the lowest forms relaxed in r²SCAN. The orientation and termination were chosen, and the interface was kept sharp.", "antisites": "The clean interface already has Ti on a site of the crystal's Si (0.8 Å from the plane) and Si on a site of the crystal's Ti (1.4 Å from the plane). Sites here are named by their atoms in the clean cell. So a guest or vacancy in such an atom's place is really on the other sublattice, and its binding includes that antisite's removal, while the other element in its place restores the crystal's order."}, "in_the_perfect_crystal": [{"form": "in place of Ti", "r²SCAN": {"site_without_the_guest": {"neighbours": "10 Si at a mean 2.67 Å and 4 Ti at a mean 3.19 Å", "Voronoi_volume_A3": 14.0}, "guest_to_neighbours_A": {"Si": [2.63, 2.63, 2.63, 2.63, 2.84, 2.84, 2.84, 2.84, 2.89, 2.89], "Ti": [3.2, 3.2, 3.2, 3.2]}, "guest_Voronoi_volume_A3": 15.4, "largest_move_of_the_host_A": 0.11, "guest_Bader_charge_e": 1.62}}], "at_the_interface": [{"form": "in place of Ti, 1.2 Å from the plane", "such_places_per_nm2": 1.7, "r²SCAN": {"site_without_the_guest": {"neighbours": "9 Si at a mean 2.66 Å, 3 Ti at a mean 3.15 Å and 3 C at a mean 3.53 Å", "Voronoi_volume_A3": 14.4}, "guest_to_neighbours_A": {"Si": [2.62, 2.65, 2.65, 2.66, 2.69, 2.74, 2.88, 2.9, 2.96, 3.18], "Ti": [2.94, 2.96, 3.36], "C": [3.34, 3.47, 3.59]}, "guest_Voronoi_volume_A3": 15.5, "largest_move_of_the_host_A": 0.31, "guest_Bader_charge_e": 1.6, "segregation_energy_eV": -1.28}}, {"form": "in place of Ti, 0.8 Å from the plane", "such_places_per_nm2": 1.7, "r²SCAN": {"site_without_the_guest": {"neighbours": "1 C at a mean 2.49 Å, 9 Si at a mean 2.70 Å and 3 Ti at a mean 3.08 Å", "Voronoi_volume_A3": 14.5}, "guest_to_neighbours_A": {"C": [2.59], "Si": [2.63, 2.68, 2.71, 2.71, 2.79, 2.83, 2.85, 2.9, 2.95], "Ti": [2.8, 3.03, 3.11]}, "guest_Voronoi_volume_A3": 15.5, "largest_move_of_the_host_A": 0.2, "guest_Bader_charge_e": 1.61, "segregation_energy_eV": -1.23}}, {"form": "in place of Ti, 1.0 Å from the plane", "such_places_per_nm2": 1.7, "r²SCAN": {"site_without_the_guest": {"neighbours": "10 Si at a mean 2.69 Å, 1 C at a mean 2.65 Å and 3 Ti at a mean 3.31 Å", "Voronoi_volume_A3": 14.4}, "guest_to_neighbours_A": {"Si": [2.58, 2.6, 2.65, 2.66, 2.71, 2.75, 2.77, 2.83, 2.84, 3.08], "C": [2.76], "Ti": [3.18, 3.21, 3.39]}, "guest_Voronoi_volume_A3": 15.2, "largest_move_of_the_host_A": 0.13, "guest_Bader_charge_e": 1.63, "segregation_energy_eV": -0.95}}, {"form": "in place of Ti, 3.4 Å from the plane", "such_places_per_nm2": 1.7, "r²SCAN": {"site_without_the_guest": {"neighbours": "9 Si at a mean 2.66 Å and 4 Ti at a mean 3.15 Å", "Voronoi_volume_A3": 14.3}, "guest_to_neighbours_A": {"Si": [2.58, 2.59, 2.6, 2.75, 2.76, 2.79, 2.8, 2.82, 3.01], "Ti": [2.86, 3.1, 3.2, 3.38]}, "guest_Voronoi_volume_A3": 15.4, "largest_move_of_the_host_A": 0.15, "guest_Bader_charge_e": 1.61, "segregation_energy_eV": -0.63}}, {"form": "in place of Ti, 3.3 Å from the plane (the tightest site)", "such_places_per_nm2": 1.7, "r²SCAN": {"site_without_the_guest": {"neighbours": "10 Si at a mean 2.66 Å and 4 Ti at a mean 3.19 Å", "Voronoi_volume_A3": 13.9}, "guest_to_neighbours_A": {"Si": [2.58, 2.59, 2.61, 2.63, 2.8, 2.82, 2.82, 2.84, 2.86, 2.93], "Ti": [3.0, 3.08, 3.2, 3.46]}, "guest_Voronoi_volume_A3": 15.0, "largest_move_of_the_host_A": 0.34, "guest_Bader_charge_e": 1.62, "segregation_energy_eV": -0.46}}, {"form": "in place of Ti, 3.2 Å from the plane (the roomiest site)", "such_places_per_nm2": 1.7, "r²SCAN": {"site_without_the_guest": {"neighbours": "11 Si at a mean 2.72 Å and 3 Ti at a mean 3.22 Å", "Voronoi_volume_A3": 14.5}, "guest_to_neighbours_A": {"Si": [2.64, 2.66, 2.69, 2.77, 2.81, 2.82, 2.83, 2.86, 2.87, 2.89, 2.94], "Ti": [3.07, 3.17, 3.3]}, "guest_Voronoi_volume_A3": 15.6, "largest_move_of_the_host_A": 0.15, "guest_Bader_charge_e": 1.63, "segregation_energy_eV": -0.3}}], "lowest_form": {"segregation_energy_eV": {"r²SCAN": -1.28, "PBEsol": -1.2, "RPBE": -1.17}, "agreement": "The methods agree on the sign. In r²SCAN, PBEsol and RPBE the interface binds the guest. They span 0.11 eV, or 9% of the largest."}, "cohesion": {"method": "The cell is parted between its two materials by 13 Å of vacuum, with a dipole correction, and relaxed. The change in the work of separation is the guest's energy on the faces less that in its lowest form at the interface (Rice and Wang's measure), so a positive one strengthens it and a negative one embrittles it. This is ideal brittle parting, with no plasticity, and it matters only as far as the guest gathers there. r²SCAN relaxed 7 forms on the faces, all but one from the potential. The two materials stay joined at the cell's second interface.", "lab_check": "This sort missed its lab check, of the sign of a guest's effect on adhesion. With the guest in the lowest form that counted on either face, r²SCAN (in some cases r²SCAN+rVV10) had the right sign in 12 of 13 cases where it lowers a measured adhesion, and in 6 of 11 where it raises one (3 of 11 before we found values on oxides' faces unsound, and stopped counting them). With the guest kept on the wire's face those were 9 of 13 and 9 of 11. Most of the measurements are loose, and a bare face can be far more reactive than a real one.", "doubts": ["Some of these results are doubtful; see the notes after them."], "with_the_guest_on_the_face_of_the_wire": {"form": "in place of Ti, in the outermost plane of the face of TiSi2", "r²SCAN": {"site_without_the_guest": {"neighbours": "6 Si at a mean 2.62 Å and 3 Ti at a mean 3.02 Å"}, "guest_off_that_site_A": 0.6, "guest_to_neighbours_A": {"Si": [2.64, 2.66, 2.69, 2.84, 3.07, 3.2], "Ti": [3.01, 3.1, 3.25]}, "largest_move_of_the_host_A": 0.3, "guest_Bader_charge_e": 1.54, "change_in_work_function_eV": -0.34, "segregation_energy_eV": -2.41}, "change_in_work_of_separation_eV_per_guest": {"r²SCAN": -1.13, "PBEsol": -1.26, "RPBE": -1.07}, "at_this_coverage": {"r²SCAN": {"J_m2": -0.31, "percent_of_the_clean_work": -10.8}}, "agreement": "The methods agree on the sign. In r²SCAN, PBEsol and RPBE it lowers the work of this parting, which isn't the easiest. They span 0.19 eV, or 15% of the largest."}, "with_the_guest_on_the_face_of_the_other_material": {"form": "2.0 Å beyond the outermost plane of the face of SiC, with one Ti site left empty on the other face", "r²SCAN": {"site_without_the_guest": {"neighbours": "6 Si at a mean 2.62 Å and 3 Ti at a mean 3.02 Å"}, "guest_to_neighbours_A": {"Si": [2.6, 2.6, 2.6], "C": [2.69]}, "largest_move_of_the_host_A": 0.55, "guest_Bader_charge_e": 1.29, "change_in_work_function_eV": -1.28, "segregation_energy_eV": -2.51}, "change_in_work_of_separation_eV_per_guest": {"r²SCAN": -1.23, "PBEsol": -1.79, "RPBE": -1.55}, "at_this_coverage": {"r²SCAN": {"J_m2": -0.33, "percent_of_the_clean_work": -11.8}}, "agreement": "The methods agree on the sign. In r²SCAN, PBEsol and RPBE it lowers the work of separation of the interface. They span 0.56 eV, or 31% of the largest."}, "notes_on_the_results": {"doubts": ["In r²SCAN, PBEsol and RPBE, on the faces, the cell without the guest is magnetic, and the guest can change its moments."]}}, "structure": {"about": "The lowest form at the interface, relaxed in r²SCAN, in Å, from the guest outwards. The interface is normal to z.", "cell": [[7.115, 4.132, 0.0], [-7.158, 4.132, 0.0], [-0.29, -1.287, 25.18]], "atoms": "Mg 0.00 0.00 0.00; Si -0.32 -1.33 -2.24; Si 2.23 -1.42 0.02; Si -1.96 1.78 -0.16; Si -0.25 1.59 -2.12; Si -2.32 -1.37 0.07; Si 0.10 1.46 2.32; Si -0.36 -2.85 -0.07; Si 2.49 1.49 0.13; Ti 2.09 0.14 -2.06; Ti 0.42 2.92 0.21; Si 1.20 -1.43 2.30; Si -1.95 -0.87 2.35; C 1.46 0.32 2.99; Ti -2.65 0.13 -2.06; C -1.61 0.91 2.94; C -0.53 -2.01 2.93; Si 3.11 0.96 2.37; Si 2.15 -2.59 -2.24; Si 1.96 3.03 -2.03; Si -2.93 2.08 2.22; C 0.46 3.28 2.83; Si 0.85 0.82 -4.26; Si -4.44 0.24 -0.08; Si -0.83 -3.75 2.25; Ti 4.50 0.02 0.22; Si -1.42 -0.49 -4.27; C 2.53 -2.62 2.93; Ti 0.93 -1.90 -4.34; C -3.63 -1.44 3.00; Si 4.36 -1.25 -2.11; Ti -1.47 2.24 -4.25; Si 1.44 0.33 4.85; Si -1.62 0.92 4.82; Si 4.56 1.48 -2.11; Si -0.56 -2.02 4.81; C 4.55 -0.24 2.82; Si 3.29 -0.50 -4.27; Si -4.91 -0.25 2.27; C -0.26 -0.26 5.45; Si 0.94 3.62 -4.33; Ti 3.26 2.23 -4.18; Si 0.43 3.28 4.77; Si -3.86 0.81 -4.29; Si 2.51 -2.62 4.81; C 1.77 2.11 5.44; C 2.83 -0.84 5.42; C -1.28 2.71 5.39; Si -3.64 -1.43 4.86; C 0.79 -3.22 5.41; C -3.30 0.34 5.46; C -2.27 -2.63 5.42; Si 1.01 -0.49 -6.42; Si 4.52 -0.25 4.77; Si -1.46 0.84 -6.40; Ti -1.40 -1.90 -6.42; Ti 0.95 2.21 -6.42; Si 5.63 0.84 -4.33; Ti 6.82 0.12 -2.25; Si 3.29 0.85 -6.38; Si -0.27 -0.25 7.33; Si -3.76 -0.53 -6.39; Ti 3.34 -1.90 -6.41; Si 1.75 2.12 7.32; Si 2.80 -0.85 7.31; Si -1.29 2.71 7.31; Si 0.77 -3.21 7.31; Si -3.31 0.34 7.34; C 0.07 1.53 7.93; Si -2.27 -2.62 7.32; C 1.09 -1.44 7.91; C -1.97 -0.86 7.95; Ti -0.22 0.12 -8.54; C 3.13 0.93 7.92; Si 5.74 -0.52 -6.41; C -0.92 -3.80 7.95; Si -0.15 -2.60 -8.53; Si 2.12 -1.23 -8.58; Si -6.21 0.82 -6.43; Si 2.19 1.54 -8.57; Si -2.65 -1.23 -8.53; Si -0.26 2.93 -8.53; Si -2.59 1.52 -8.52; C 4.16 -2.00 7.93; C -5.02 -0.24 7.94; Ti 4.53 0.19 -8.52; Ti -4.97 0.15 -8.53; Si 0.03 1.52 9.83; Si 1.09 -1.42 9.80; Si -1.98 -0.82 9.86; Si 3.11 0.94 9.78; C 1.42 0.31 10.42; C -1.65 0.94 10.35; Si -0.94 -3.80 9.86; Si -0.14 1.58 -10.55; C -0.61 -2.05 10.50; Si -0.19 -1.34 -10.70; Si 4.16 -2.02 9.83; Ti -2.47 0.13 -10.70; C 2.43 -2.56 10.42; Si -5.03 -0.24 9.82; Ti 2.19 0.15 -10.82; C -3.70 -1.41 10.50; Si 2.14 2.90 -10.65; Si -2.63 2.87 -10.55; C 4.48 -0.21 10.50; Ti -0.28 4.31 -10.71; Si 4.61 1.63 -10.68; Si -4.90 1.55 -10.66; Si 0.78 0.08 12.29; C -6.70 -0.84 10.49; Si -1.02 -1.53 12.41; Si 0.70 2.49 12.39; Ti -1.65 0.94 12.53; Ti 0.81 -3.28 12.23; Ti 3.06 1.01 12.33; Si 3.08 -2.31 12.32; Si -3.96 -0.61 12.39; Si 4.93 -0.72 12.39"}, "run_times": ["relaxations with the learned potential PET-MAD, which propose the guest's sites, 3 runs (96 to 119 atoms): 52 to 129 s each on 16 vCPUs (AMD EPYC, Intel Xeon).", "r²SCAN relaxation, 26 runs (96 to 119 atoms): 55 to 1,113 s each on 8 vCPUs (AMD EPYC, AMD EPYC 9755, Intel Xeon, Intel Xeon 6975P-C).", "r²SCAN single point, with a search for lower electronic states, in the DFT code, 9 runs (96 to 119 atoms): 343 to 570 s each on 8 vCPUs (AMD EPYC, AMD EPYC 9755, Intel Xeon 6975P-C).", "PBEsol stresses of the perfect crystal, for its lattice, in the DFT code (6 atoms): 76 s on 16 vCPUs (AMD EPYC).", "PBEsol single point, with a search for lower electronic states, in the DFT code, 4 runs (96 to 119 atoms): 183 to 218 s each on 8 vCPUs (AMD EPYC, AMD EPYC 9755).", "RPBE stresses of the perfect crystal, for its lattice, in the DFT code (6 atoms): 59 s on 16 vCPUs (AMD EPYC).", "RPBE single point, with a search for lower electronic states, in the DFT code, 4 runs (96 to 119 atoms): 168 to 254 s each on 8 vCPUs (AMD EPYC, AMD EPYC 9755).", "r²SCAN single point, with a search for lower electronic states, in the DFT code, 2 runs (119 atoms): 45 to 60 s each on one H200.", "r²SCAN single point, with a search for lower electronic states, in the DFT code, 4 runs (119 atoms): 38 to 66 s each on one H100.", "PBEsol single point, with a search for lower electronic states, in the DFT code, 3 runs (119 atoms): 33 to 37 s each on one H100.", "PBEsol single point, with a search for lower electronic states, in the DFT code (119 atoms): 30 s on one H200.", "RPBE single point, with a search for lower electronic states, in the DFT code, 3 runs (119 atoms): 32 to 36 s each on one H100.", "RPBE single point, with a search for lower electronic states, in the DFT code (119 atoms): 33 s on one H200."]}